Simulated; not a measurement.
{"formula": "Ni3PtSi2", "space_group": "P4mm", "property": "Bader charges", "method": {"name": "r²SCAN, with Bader's analysis of the density", "program": "our DFT code", "known_error": "In our tests on over 100 crystals, our DFT code's and VASP's mean charges of an element differed by 0.01 e in the median, and by about 0.3 e at most, in perchlorates, where our DFT code's match a calculation with all the electrons."}, "notes": ["Sites are numbered by element in the order of the structure's list, and are given only where an element's atoms differ by 0.05 e or more.", "A Bader charge is not an oxidation state: in a salt it's usually smaller, and in an alloy it also counts how the atoms share the space.", "Our own script averages the atoms' charges, and gives any maximum of the density on a bond between two like atoms of a non-metal or metalloid to those atoms.", "Electrons between the atoms, as in an electride, count as an atom's unless the density has a maximum there.", "The values leave out spin–orbit coupling."], "structure": {"cell": {"a": 3.483, "c": 5.94}, "sites": [["Ni", "1a", 0, 0, 0], ["Ni", "2c", 0.5, 0, 0.3572], ["Pt", "1b", 0.5, 0.5, 0.7273], ["Si", "1a", 0, 0, 0.6158], ["Si", "1b", 0.5, 0.5, 0.1147]], "relaxed_in": "r²SCAN", "starting_structure": "a calculated one from the Open Quantum Materials Database"}, "values": {"mean_charges_e": {"Ni": -0.18, "Pt": -1.05, "Si": 0.79}, "charges_of_unlike_sites_e": {"Ni1": 0.07, "Ni2": -0.3, "Si1": 0.75, "Si2": 0.84}, "mean_basin_volumes_Å3": {"Ni": 11.1, "Pt": 19.0, "Si": 9.9}}, "ground_state": {"method": "r²SCAN", "program": "our DFT code", "energy_above_hull_meV_per_atom": 30, "magnetic_order": "none"}, "run_times": {"this_property": ["Our DFT code, r²SCAN single point with Bader charges (6 atoms, 1,210 k-points): 33 s on 4 vCPUs (AMD EPYC)."]}}